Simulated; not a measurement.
{"formula": "SrPtIn2", "space_group": "Cmcm", "property": "shifts of the vibrations at Γ with pressure", "method": {"name": "harmonic modes at Γ, from force constants by perturbation theory in r²SCAN, in cells with 2% less and more volume, with the shape and atoms relaxed", "program": "The DFT code, with our own scripts for the modes and their slopes", "known_error": "In our only test on a metal, Sb, the slope was nearly twice the measured one, while in 14 insulators without moments, half of 62 measured slopes, all under 10 cm⁻¹ per GPa, were met within 0.4."}, "notes": ["A Grüneisen parameter is −d ln ν/d ln V, and a slope is that times the frequency over the bulk modulus, both at zero pressure and 0 K.", "In our tests, two codes' Grüneisen parameters differed by up to 0.15 for lines above 170 cm⁻¹, and mostly by up to 0.4 for those from 90 to 150, and none under 90 was compared. For a line near 90 cm⁻¹ that pressure softens fast, they were −5.9 and −4.4.", "In our tests on 20 non-magnetic metals in r²SCAN, 1.5 times the k-points along each axis changed the highest line's Grüneisen parameter by 3% or less in 18, and by 10 and 14% in the other two.", "The k-points can move a metal's low modes far: in our tests a denser mesh raised one by half in one metal, and made a large imaginary one real in another.", "The values leave out spin–orbit coupling."], "caution": "Some of these results are doubtful; see the notes after them.", "values": {"highest_mode_slope_cm-1_per_GPa": 4.7, "highest_mode_gruneisen_parameter": 1.7, "least_gruneisen_parameter_of_modes_from_50_cm-1": 0.8, "modes": [{"frequency_cm-1": 66, "symmetry": "B1g", "allowed_in": "Raman", "gruneisen_parameter": 1.3, "slope_cm-1_per_GPa": 1.5, "kinetic_energy_and_motion": "Pt 79%, In 20%"}, {"frequency_cm-1": 67, "symmetry": "Ag", "allowed_in": "Raman", "gruneisen_parameter": 1.2, "slope_cm-1_per_GPa": 1.4, "kinetic_energy_and_motion": "Pt 71%, Sr 18%"}, {"frequency_cm-1": 70, "symmetry": "B1u", "allowed_in": "infrared", "gruneisen_parameter": 1.5, "slope_cm-1_per_GPa": 1.9, "kinetic_energy_and_motion": "In 68%, Sr 22%"}, {"frequency_cm-1": 83, "symmetry": "B3g", "allowed_in": "Raman", "gruneisen_parameter": 1.1, "slope_cm-1_per_GPa": 1.6, "kinetic_energy_and_motion": "Pt 55%, In 37%"}, {"frequency_cm-1": 88, "symmetry": "B3g", "allowed_in": "Raman", "gruneisen_parameter": 1.7, "slope_cm-1_per_GPa": 2.7, "kinetic_energy_and_motion": "In 71%, Sr 26%"}, {"frequency_cm-1": 95, "symmetry": "Au", "allowed_in": "neither Raman nor infrared", "gruneisen_parameter": 1.5, "slope_cm-1_per_GPa": 2.5, "kinetic_energy_and_motion": "In 100%"}, {"frequency_cm-1": 96, "symmetry": "B2u", "allowed_in": "infrared", "gruneisen_parameter": 2.1, "slope_cm-1_per_GPa": 3.5, "kinetic_energy_and_motion": "Pt 56%, In 44%"}, {"frequency_cm-1": 97, "symmetry": "B1g", "allowed_in": "Raman", "gruneisen_parameter": 2.5, "slope_cm-1_per_GPa": 4.3, "kinetic_energy_and_motion": "Sr 94%"}, {"frequency_cm-1": 98, "symmetry": "B1u", "allowed_in": "infrared", "gruneisen_parameter": 1.5, "slope_cm-1_per_GPa": 2.6, "kinetic_energy_and_motion": "Sr 51%, In 32%, Pt 17%"}, {"frequency_cm-1": 100, "symmetry": "B3u", "allowed_in": "infrared", "gruneisen_parameter": 2.3, "slope_cm-1_per_GPa": 4.0, "kinetic_energy_and_motion": "Sr 61%, Pt 38%"}, {"frequency_cm-1": 101, "symmetry": "Ag", "allowed_in": "Raman", "gruneisen_parameter": 1.6, "slope_cm-1_per_GPa": 2.9, "kinetic_energy_and_motion": "In 58%, Pt 22%, Sr 20%"}, {"frequency_cm-1": 124, "symmetry": "B2g", "allowed_in": "Raman", "gruneisen_parameter": 0.8, "slope_cm-1_per_GPa": 1.7, "kinetic_energy_and_motion": "In 100%"}, {"frequency_cm-1": 124, "symmetry": "B3g", "allowed_in": "Raman", "gruneisen_parameter": 1.8, "slope_cm-1_per_GPa": 3.9, "kinetic_energy_and_motion": "Sr 66%, In 30%"}, {"frequency_cm-1": 130, "symmetry": "B3u", "allowed_in": "infrared", "gruneisen_parameter": 1.7, "slope_cm-1_per_GPa": 3.8, "kinetic_energy_and_motion": "In 54%, Pt 24%, Sr 22%"}, {"frequency_cm-1": 131, "symmetry": "B2u", "allowed_in": "infrared", "gruneisen_parameter": 2.0, "slope_cm-1_per_GPa": 4.7, "kinetic_energy_and_motion": "Sr 51%, In 45%"}, {"frequency_cm-1": 131, "symmetry": "B3g", "allowed_in": "Raman", "gruneisen_parameter": 1.3, "slope_cm-1_per_GPa": 2.9, "kinetic_energy_and_motion": "In 62%, Pt 37%"}, {"frequency_cm-1": 136, "symmetry": "Ag", "allowed_in": "Raman", "gruneisen_parameter": 1.8, "slope_cm-1_per_GPa": 4.4, "kinetic_energy_and_motion": "In 74%, Sr 26%"}, {"frequency_cm-1": 140, "symmetry": "B1u", "allowed_in": "infrared", "gruneisen_parameter": 1.3, "slope_cm-1_per_GPa": 3.3, "kinetic_energy_and_motion": "In 55%, Pt 35%"}, {"frequency_cm-1": 143, "symmetry": "B1g", "allowed_in": "Raman", "gruneisen_parameter": 1.1, "slope_cm-1_per_GPa": 2.8, "kinetic_energy_and_motion": "In 74%, Pt 21%"}, {"frequency_cm-1": 146, "symmetry": "B2u", "allowed_in": "infrared", "gruneisen_parameter": 1.6, "slope_cm-1_per_GPa": 4.0, "kinetic_energy_and_motion": "In 66%, Sr 32%"}, {"frequency_cm-1": 156, "symmetry": "Ag", "allowed_in": "Raman", "gruneisen_parameter": 1.7, "slope_cm-1_per_GPa": 4.7, "kinetic_energy_and_motion": "In 58%, Sr 36%"}], "bulk_modulus_GPa": 57, "percent_change_of_axes_for_1_percent_of_volume": {"a": 0.11, "b": 0.58, "c": 0.31}}, "structure": {"cell": {"a": 4.492, "b": 11.007, "c": 7.953}, "sites": [["Sr", "4c", 0, 0.0606, 0.25], ["Pt", "4c", 0, 0.7796, 0.25], ["In", "8f", 0, 0.3469, 0.0542]], "relaxed_in": "r²SCAN", "starting_structure": "a calculated one from the Materials Project"}, "ground_state": {"method": "r²SCAN", "program": "dft", "energy_above_hull_meV_per_atom": 0, "magnetic_order": "none"}, "notes_on_the_results": {"notes": ["If it's really a metal, free electrons largely hide the infrared lines.", "A separate calculation of its harmonic spectrum, by frozen waves, found no imaginary mode at its own wavevectors."]}, "run_times": {"this_property": ["r²SCAN relaxation in a fixed cell, 6 runs (8 atoms, 480 k-points): from 12 s (2 steps) to 20 s (4 steps) on 16 vCPUs (AMD EPYC), summing to 90 s.", "r²SCAN DFPT Γ-point phonons with their ground state, 3 runs (8 atoms, 480 k-points): 8.2 to 9.7 min each on 16 vCPUs (AMD EPYC), summing to 27 min.", "Together these used 7.6 vCPU-hours."]}}